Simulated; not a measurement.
{"formula": "La2AuSe", "space_group": "Cmcm", "property": "Bader charges", "method": {"name": "r²SCAN+rVV10, with Bader's analysis of the density", "program": "our DFT code", "known_error": "In our tests on over 100 crystals, our DFT code's and VASP's mean charges of an element differed by 0.01 e in the median, and by about 0.3 e at most, in perchlorates, where our DFT code's match a calculation with all the electrons."}, "notes": ["A Bader charge is not an oxidation state: in a salt it's usually smaller, and in an alloy it also counts how the atoms share the space.", "Our own script averages the atoms' charges, and gives any maximum of the density on a bond between two like atoms of a non-metal or metalloid to those atoms.", "Electrons between the atoms, as in an electride, count as an atom's unless the density has a maximum there.", "The values leave out spin–orbit coupling."], "values": {"mean_charges_e": {"La": 1.52, "Au": -1.53, "Se": -1.51}, "mean_basin_volumes_Å3": {"La": 23.6, "Au": 32.3, "Se": 32.5}}, "structure": {"cell": {"a": 4.112, "b": 24.3, "c": 4.486}, "sites": [["La", "4c", 0, 0.0659, 0.25], ["La", "4c", 0, 0.3146, 0.25], ["Au", "4c", 0, 0.456, 0.25], ["Se", "4c", 0, 0.1902, 0.25]], "relaxed_in": "r²SCAN+rVV10", "starting_structure": "a calculated one from the Alexandria database"}, "ground_state": {"method": "r²SCAN+rVV10", "program": "our DFT code", "energy_above_hull_meV_per_atom": 39, "magnetic_order": "none"}, "run_times": {"this_property": ["Our DFT code, r²SCAN+rVV10 single point with Bader charges (8 atoms, 480 k-points): 18 s on 16 vCPUs (AMD EPYC)."]}}